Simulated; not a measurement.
{"formula": "ThRu", "space_group": "Cmcm", "property": "orbital make-up of the electronic states", "method": {"name": "r²SCAN, with Löwdin's projections of the states", "program": "our DFT code", "known_error": "In our tests on 61 crystals, our DFT code and VASP agreed within 0.05 eV on a centre and 1 point on a share nine times in ten, but another choice of orbitals often changes a share by 10 to 60% of itself, and typically moves a centre by 0.1 eV, or by 0.3 for an early metal's d and 0.7 for a metal's p."}, "notes": ["Our DFT code projects the states on free atoms' orbitals, made orthogonal by Löwdin's method, and our own script averages over energy, so counts and shares are approximate.", "A shell's centre is the mean energy of the middle 80% of its filled states, over all its element's atoms, and its marks are the means around their 10% and 90% points. Its count includes its share of the bonds, so a formally empty shell has one too.", "Energies are from the Fermi level, and states are counted down to −12 eV, or −17 for Th 6d. A shell may have gaps between its marks, so its centre is a mean and needn't be a level. Weight in a distant band can pull a mark far out, and the centre too.", "Densities of states are of both spins, and are converged to about 5%, except beside narrow peaks and in dips. Those at the Fermi level are averaged over about 0.1 eV, so beside a steep edge they take in its tail.", "The rest of the states lies in shells that aren't named, such as most elements' outer s, or in no orbital, as between the atoms. Most metals' empty p shells aren't projected on, so their neighbours' counts and shares take in part of that weight.", "The d shell of Th is wide enough to take in part of the neighbours' states, so its weight in the filled states and at the Fermi level can be too high.", "The f shell of Th is empty in the free atom, so its count is mixed in from other states, and its weight in the filled states and at the Fermi level depends much on the projection.", "These states are calculated without spin–orbit coupling, which would split Th 5f and Th 6d."], "values": {"filled_shells": {"Th 6d": {"electrons_per_atom": 2.7, "centre_eV": -2.29, "lower_mark_eV": -3.6, "upper_mark_eV": -0.6}, "Th 5f": {"electrons_per_atom": 0.6, "centre_eV": -1.61, "lower_mark_eV": -3.0, "upper_mark_eV": -0.5}, "Ru 4d": {"electrons_per_atom": 7.4, "centre_eV": -2.08, "lower_mark_eV": -3.4, "upper_mark_eV": -0.8}}, "states_at_the_fermi_level_per_eV_per_atom": 0.6, "mean_states_per_eV_per_atom_in_ranges_from_the_fermi_level": {"−1.5 to 0 eV": 1.26, "−0.3 to 0 eV": 0.62, "0 to 0.3 eV": 0.49, "0 to 1.5 eV": 0.59}, "shares_at_the_fermi_level_percent": {"Th 6d": 37, "Ru 4d": 32, "Th 5f": 11, "the rest": 20}, "states_at_the_fermi_level_per_eV_per_atom_of_its_element": {"Th 6d": 0.45, "Th 5f": 0.14, "Ru 4d": 0.38}}, "structure": {"cell": {"a": 3.852, "b": 11.773, "c": 3.936}, "sites": [["Th", "4c", 0, 0.136, 0.25], ["Ru", "4c", 0, 0.4073, 0.25]], "relaxed_in": "r²SCAN", "starting_structure": "a calculated one from the Materials Project"}, "ground_state": {"method": "r²SCAN", "program": "our DFT code", "energy_above_hull_meV_per_atom": 0, "magnetic_order": "none"}, "notes_on_the_results": {"notes": ["Within 1.5 eV of the Fermi level the density of states, per eV and atom and averaged over about 0.1 eV, is highest (1.96) at −1.10 eV. Within 1.5 eV of the Fermi level it is lowest (0.45) at +0.25 eV."]}, "run_times": {"this_property": ["Our DFT code, r²SCAN single point with density of states (4 atoms, 900 k-points, 5,508-point k-mesh for the density of states): 15 s on 16 vCPUs (AMD EPYC)."]}}